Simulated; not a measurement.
{"material": "amorphous SiO₂/largely crystalline HfO₂ with an oxide layer of 75% W and 25% Yb", "family": "dipole layers between amorphous silica and largely crystalline hafnia", "design": {"dopant": "W", "codopant": "Yb", "share": 25}, "added_cations_1e14_per_cm2": {"W": 5.44, "Yb": 1.81}, "method": "Learned potentials made this structure. NEP89 quenched the two films, and PET-MAD relaxed them, and then, with every mass set to 25 u, melted the middle of the stack at 5000 K, held it at 3200 K for 4.5 ps, cooled it to 1400 K in 9 ps and then to 100 K, and relaxed it. r²SCAN in VASP at 420 eV (PAW, Γ point, dipole correction) then relaxed it for up to 12 steps, towards 0.12 eV/Å. Atoms tagged 0 stayed where the potentials put them, and those tagged 2 moved as one body. A threshold shift is the vacuum step of a blank, which is the same stack with a layer of HfO₂, less this stack's. The learned potential is poor for open 4f shells, so it melted Lu in place of Yb, and only the DFT relaxation tells the two apart. There Yb is trivalent, with its 4f electrons held in the core, so their levels are left out of the gap. Our DFT code has no PAW file of Eu, Gd or Yb with 4f in the core, so VASP calculated these cells. The undoped ones are our DFT code's.", "check_against_measurements": "This method missed its check: for six elements, differences between mean shifts were 0.32 V off, where 0.25 was allowed and predicting no change gives 0.44. That supports a large change's direction, and not its size. The other quantities are unchecked. No measured shift was compared for W. No measured shift was compared for Yb.", "limits": "There is no silicon channel, gate metal or fixed charge, and the layer was put at the interface by hand. The potentials have no explicit long-range electrostatics. PET-MAD's energies favour large dipoles more than r²SCAN's do, so it probably exaggerates differences between layers. The slab's free faces can set its gap. The melt's height is fixed by an assumed volume for each oxide, which the added thickness mostly repeats.", "note": "This is one small glass. Its step scatters from glass to glass by 0.6 to 1.2 V, depending on the layer, so only the mean of many is a prediction. A state's shares are of its weight inside VASP's PAW spheres, and another division would give other shares.", "zero_of_the_shifts": "The blank only adds HfO₂ to HfO₂, which should shift nothing, yet its vacuum step lies 0.26 ± 0.05 V from that of the stack with no layer, for an unknown cause. So the zero of these shifts is unsure by about that much, and those from the blank were mostly more negative than the measured ones. This layer's mean shift is negative from the blank and positive from the stack with no layer, so the calculation doesn't show which way it moves a threshold.", "threshold_shift_of_all_cells_V": {"mean": -0.183, "standard_error": 0.09, "cells": 126, "mean_from_the_stack_with_no_layer": 0.083}, "r2SCAN": {"vacuum_step_hafnia_less_silica_eV": -2.034, "slab_gap_eV": 2.92, "highest_filled_state_shares": {"O": 0.92, "Si": 0.01, "Hf": 0.0, "Yb": 0.07, "W": 0.01}, "lowest_empty_state_shares": {"O": 0.21, "Si": 0.0, "Hf": 0.07, "Yb": 0.01, "W": 0.71}, "threshold_shift_V": 0.21, "largest_force_left_eV_per_angstrom": 0.117, "dopants": {"W": {"effective_coordination_number": 4.21, "oxygen_bond_angstrom": 1.822, "share_of_its_oxygens_on_Si": 0.04, "share_of_its_oxygens_on_Hf": 0.58}, "Yb": {"effective_coordination_number": 4.22, "oxygen_bond_angstrom": 2.112, "share_of_its_oxygens_on_Si": 0.44, "share_of_its_oxygens_on_Hf": 0.22}}, "Si_O_Si_bridges": 45, "oxygens_on_one_Si": 6, "O_O_bonds": 0}, "structure_from_the_learned_potentials": {"cell_angstrom": [10.5, 10.5, 30.0], "elements": "O Si O O O O O O Si Si O O O Si O O O Si O O Si O O O Si Si O Si Si Si Si O O O O O O Si Si O Si O Si O O O O O Si Si O O O Si O O O Si O O Si O Si O O Si Si O O O O O Hf O O O Hf O O O O O O O O O Hf O Hf O O O O O O O Hf O O O O O Hf O Hf O O O Hf O Hf Hf Hf O O O Hf O Hf Hf O O O Hf Hf O Hf O Hf O O Hf O O O Hf O Hf Hf Hf O Hf O O O O O O O O O O O O O Yb W O O O O O Yb W O W W W O O W O O", "tags": "11000011000111110101000110110001100010001001010111000100100101010110100021211122221122221212212211122111121222221212111121122122212211111212211111111111111111111111111111111", "positions_angstrom": [[3.308, 8.576, 10.728], [0.759, 1.167, 9.181], [7.84, 9.416, 5.544], [8.157, 5.403, 7.333], [1.144, 0.239, 5.791], [3.814, 4.537, 5.531], [7.076, 8.689, 9.986], [7.248, 0.877, 9.278], [5.002, 1.686, 6.066], [2.759, 5.348, 6.494], [5.724, 2.92, 5.32], [3.436, 0.858, 11.539], [5.114, 10.352, 10.087], [6.576, 0.304, 13.339], [9.391, 3.34, 12.155], [5.494, 7.634, 11.891], [7.448, 3.324, 8.842], [10.297, 3.75, 10.898], [1.737, 1.59, 7.913], [2.014, 9.705, 12.724], [8.158, 5.497, 5.706], [0.932, 2.723, 5.593], [3.029, 6.828, 5.912], [9.452, 4.676, 9.782], [9.758, 7.856, 11.45], [9.995, 9.21, 8.596], [9.916, 8.341, 9.939], [1.591, 5.833, 12.366], [6.322, 9.556, 6.11], [4.019, 7.942, 6.528], [8.679, 4.283, 8.384], [4.843, 6.068, 9.988], [0.441, 6.929, 11.972], [1.177, 5.092, 6.393], [6.14, 9.698, 7.728], [0.122, 8.522, 5.548], [3.657, 7.7, 15.65], [4.744, 5.787, 8.39], [5.435, 4.437, 5.775], [9.903, 0.354, 8.646], [4.152, 7.173, 11.051], [5.652, 0.36, 5.45], [0.051, 3.935, 6.171], [3.084, 6.302, 11.893], [9.838, 3.474, 7.565], [5.226, 2.473, 10.072], [8.956, 8.503, 7.584], [1.495, 0.035, 10.124], [2.562, 9.993, 11.214], [6.34, 2.187, 8.91], [4.578, 7.365, 7.965], [5.369, 8.294, 5.696], [9.338, 4.465, 5.217], [6.96, 8.284, 11.57], [8.583, 6.984, 5.306], [2.973, 9.179, 6.437], [0.366, 2.443, 10.077], [1.333, 9.26, 6.394], [5.412, 1.902, 7.612], [5.096, 5.406, 16.534], [9.041, 8.372, 5.962], [5.919, 1.339, 12.25], [1.845, 1.586, 6.293], [8.262, 7.306, 11.779], [5.596, 4.886, 7.337], [4.921, 1.183, 11.019], [6.439, 9.97, 9.258], [3.397, 1.702, 5.884], [9.955, 9.262, 12.28], [3.217, 5.222, 8.077], [0.969, 8.95, 7.951], [6.674, 5.241, 5.076], [6.467, 7.698, 24.497], [4.421, 2.642, 17.017], [10.423, 5.96, 24.871], [9.61, 4.397, 18.934], [8.093, 9.174, 19.455], [9.209, 9.386, 21.303], [2.365, 9.456, 24.918], [5.17, 9.447, 24.867], [2.683, 4.201, 23.094], [10.464, 4.212, 22.907], [1.845, 7.302, 19.963], [9.551, 3.729, 15.862], [2.366, 5.95, 24.912], [7.939, 0.702, 23.106], [6.465, 0.699, 24.494], [7.611, 9.452, 24.924], [0.095, 3.966, 20.783], [10.47, 0.703, 22.911], [5.102, 9.312, 17.63], [10.415, 2.463, 24.861], [2.689, 0.701, 23.103], [1.833, 4.494, 20.222], [5.22, 7.693, 22.909], [7.942, 7.706, 23.113], [1.671, 6.778, 15.715], [9.219, 9.082, 14.826], [1.697, 5.749, 13.987], [5.213, 4.198, 22.901], [2.359, 2.455, 24.913], [10.104, 10.23, 18.894], [5.989, 0.721, 20.886], [6.567, 2.599, 21.072], [2.804, 0.741, 20.522], [10.472, 7.717, 22.918], [4.434, 7.079, 18.81], [7.936, 4.207, 23.101], [3.804, 5.95, 23.384], [7.606, 2.452, 24.912], [9.054, 5.956, 23.397], [1.216, 4.204, 24.491], [5.409, 4.104, 20.875], [5.219, 0.694, 22.906], [6.52, 9.192, 20.828], [5.168, 5.943, 24.863], [2.815, 5.811, 19.191], [3.997, 9.738, 21.224], [0.386, 8.057, 20.908], [5.409, 7.477, 20.609], [5.164, 2.451, 24.86], [8.407, 6.112, 17.362], [1.073, 1.975, 20.447], [1.221, 7.706, 24.501], [1.216, 0.705, 24.496], [4.071, 5.939, 21.215], [3.805, 9.451, 23.389], [7.611, 5.949, 24.922], [9.049, 2.456, 23.387], [7.046, 4.243, 18.692], [10.421, 9.464, 24.882], [3.8, 2.452, 23.383], [9.234, 2.527, 21.332], [6.899, 7.504, 19.034], [1.279, 8.375, 17.334], [5.138, 7.478, 16.931], [6.296, 0.901, 16.715], [6.461, 4.2, 24.489], [9.979, 0.768, 20.764], [9.058, 9.456, 23.401], [2.69, 7.704, 23.106], [8.228, 5.961, 19.554], [3.916, 2.334, 21.282], [9.474, 5.745, 21.212], [8.995, 1.996, 17.861], [4.533, 4.315, 19.024], [0.147, 0.976, 13.821], [6.843, 7.474, 15.657], [2.428, 0.354, 18.491], [8.559, 8.886, 17.365], [6.635, 5.809, 20.877], [0.516, 0.328, 16.243], [3.481, 0.317, 16.05], [2.203, 5.734, 17.289], [7.862, 0.61, 19.941], [9.203, 2.511, 14.01], [0.978, 10.06, 17.713], [1.119, 4.534, 11.507], [5.395, 10.091, 14.147], [7.697, 1.172, 14.073], [1.226, 9.894, 20.92], [4.782, 0.968, 19.231], [3.483, 9.511, 14.414], [5.519, 3.966, 17.44], [10.103, 6.806, 15.561], [0.122, 9.706, 13.909], [8.693, 3.599, 17.425], [4.747, 0.586, 17.335], [7.237, 9.587, 12.452], [9.465, 7.621, 19.522], [8.569, 7.537, 16.228], [1.372, 8.685, 14.781], [7.017, 3.433, 16.451]]}, "structure_after_r2SCAN": {"cell_angstrom": [10.5, 10.5, 30.0], "elements": "O Si O O O O O O Si Si O O O Si O O O Si O O Si O O O Si Si O Si Si Si Si O O O O O O Si Si O Si O Si O O O O O Si Si O O O Si O O O Si O O Si O Si O O Si Si O O O O O Hf O O O Hf O O O O O O O O O Hf O Hf O O O O O O O Hf O O O O O Hf O Hf O O O Hf O Hf Hf Hf O O O Hf O Hf Hf O O O Hf Hf O Hf O Hf O O Hf O O O Hf O Hf Hf Hf O Hf O O O O O O O O O O O O O Yb W O O O O O Yb W O W W W O O W O O", "tags": "11000011000111110101000110110001100010001001010111000100100101010110100021211122221122221212212211122111121222221212111121122122212211111212211111111111111111111111111111111", "positions_angstrom": [[3.307, 8.563, 10.754], [0.765, 1.151, 9.174], [7.84, 9.416, 5.544], [8.157, 5.403, 7.333], [1.144, 0.239, 5.791], [3.814, 4.537, 5.531], [7.053, 8.632, 9.955], [7.253, 0.856, 9.282], [5.002, 1.686, 6.066], [2.759, 5.348, 6.494], [5.724, 2.92, 5.32], [3.41, 0.853, 11.514], [5.133, 10.325, 10.116], [6.527, 0.192, 13.345], [9.376, 3.305, 12.099], [5.485, 7.584, 11.891], [7.448, 3.324, 8.842], [10.294, 3.727, 10.857], [1.737, 1.59, 7.913], [1.992, 9.676, 12.735], [8.158, 5.497, 5.706], [0.932, 2.723, 5.593], [3.029, 6.828, 5.912], [9.452, 4.687, 9.776], [9.746, 7.802, 11.432], [9.995, 9.21, 8.596], [9.905, 8.35, 9.944], [1.58, 5.769, 12.318], [6.322, 9.556, 6.11], [4.019, 7.942, 6.528], [8.679, 4.283, 8.384], [4.833, 6.053, 9.988], [0.428, 6.858, 11.921], [1.177, 5.092, 6.393], [6.14, 9.698, 7.728], [0.122, 8.522, 5.548], [3.54, 7.51, 15.686], [4.744, 5.787, 8.39], [5.435, 4.437, 5.775], [9.903, 0.354, 8.646], [4.14, 7.15, 11.048], [5.652, 0.36, 5.45], [0.051, 3.935, 6.171], [3.07, 6.282, 11.892], [9.838, 3.474, 7.565], [5.256, 2.446, 10.101], [8.956, 8.503, 7.584], [1.482, 0.012, 10.123], [2.54, 9.982, 11.229], [6.349, 2.174, 8.913], [4.578, 7.365, 7.965], [5.369, 8.294, 5.696], [9.338, 4.465, 5.217], [6.948, 8.222, 11.539], [8.583, 6.984, 5.306], [2.973, 9.179, 6.437], [0.361, 2.433, 10.043], [1.333, 9.26, 6.394], [5.412, 1.902, 7.612], [4.908, 5.207, 16.477], [9.041, 8.372, 5.962], [5.865, 1.281, 12.313], [1.845, 1.586, 6.293], [8.248, 7.239, 11.746], [5.596, 4.886, 7.337], [4.912, 1.16, 11.039], [6.442, 9.948, 9.26], [3.397, 1.702, 5.884], [9.93, 9.167, 12.327], [3.217, 5.222, 8.077], [0.969, 8.95, 7.951], [6.674, 5.241, 5.076], [6.253, 7.406, 24.404], [4.291, 2.386, 16.907], [10.209, 5.668, 24.778], [9.421, 4.115, 18.898], [7.844, 8.884, 19.355], [8.971, 9.107, 21.224], [2.151, 9.164, 24.825], [4.956, 9.155, 24.774], [2.469, 3.908, 23.001], [10.25, 3.919, 22.814], [1.57, 6.921, 19.94], [9.497, 3.553, 15.808], [2.152, 5.658, 24.819], [7.725, 0.409, 23.013], [6.251, 0.407, 24.401], [7.397, 9.16, 24.83], [-0.092, 3.665, 20.705], [10.256, 0.41, 22.817], [5.139, 9.088, 17.611], [10.201, 2.171, 24.768], [2.475, 0.409, 23.01], [1.637, 4.142, 20.079], [5.006, 7.4, 22.816], [7.728, 7.413, 23.02], [1.562, 6.586, 15.674], [9.097, 8.873, 14.822], [1.66, 5.627, 13.934], [4.999, 3.905, 22.808], [2.145, 2.163, 24.82], [9.852, 9.978, 18.818], [5.77, 0.417, 20.818], [6.326, 2.294, 21.019], [2.565, 0.463, 20.46], [10.258, 7.425, 22.825], [4.179, 6.862, 18.763], [7.722, 3.915, 23.008], [3.59, 5.658, 23.291], [7.392, 2.16, 24.819], [8.84, 5.663, 23.304], [1.002, 3.912, 24.397], [5.183, 3.796, 20.792], [5.005, 0.402, 22.813], [6.274, 8.874, 20.714], [4.954, 5.651, 24.77], [2.606, 5.51, 19.112], [3.767, 9.486, 21.153], [0.135, 7.761, 20.824], [5.21, 7.145, 20.52], [4.95, 2.158, 24.766], [8.298, 5.832, 17.298], [0.837, 1.674, 20.392], [1.007, 7.413, 24.408], [1.002, 0.412, 24.402], [3.864, 5.63, 21.134], [3.591, 9.159, 23.296], [7.397, 5.656, 24.828], [8.835, 2.164, 23.294], [6.884, 3.952, 18.596], [10.207, 9.171, 24.788], [3.586, 2.159, 23.29], [9.024, 2.242, 21.251], [6.67, 7.168, 18.913], [1.092, 8.107, 17.322], [5.027, 7.245, 16.944], [6.251, 0.733, 16.699], [6.247, 3.908, 24.396], [9.739, 0.476, 20.684], [8.844, 9.164, 23.308], [2.476, 7.411, 23.012], [8.036, 5.665, 19.473], [3.679, 2.056, 21.206], [9.273, 5.465, 21.135], [8.817, 1.751, 17.721], [4.373, 4.09, 18.923], [0.062, 0.892, 13.831], [6.7, 7.188, 15.6], [2.222, 0.101, 18.443], [8.379, 8.599, 17.317], [6.424, 5.488, 20.775], [0.372, 0.015, 16.141], [3.412, 0.019, 16.025], [2.002, 5.485, 17.229], [7.626, 0.306, 19.868], [9.117, 2.42, 13.92], [0.772, 9.8, 17.678], [1.136, 4.479, 11.448], [5.347, 9.931, 14.122], [7.663, 1.021, 14.101], [0.992, 9.586, 20.804], [4.594, 0.722, 19.174], [3.445, 9.265, 14.349], [5.374, 3.738, 17.33], [10.0, 6.562, 15.489], [0.025, 9.605, 13.989], [8.551, 3.385, 17.318], [4.688, 0.353, 17.284], [7.214, 9.534, 12.407], [9.205, 7.349, 19.463], [8.439, 7.275, 16.143], [1.29, 8.477, 14.719], [6.891, 3.294, 16.292]]}, "run_times": ["melt and quench of 2 cells with the learned potential PET-MAD, 64 runs (173 atoms): 2,274 to 6,916 s each on 4 vCPUs (AMD EPYC, Intel Xeon).", "r²SCAN relaxation in VASP, 128 runs (173 atoms): 1,358 to 14,206 s each on 16 vCPUs (AMD EPYC, Intel Xeon).", "HSE06 single point in VASP, 4 runs (173 atoms): 2,264 to 3,886 s each on 16 vCPUs (AMD EPYC, Intel Xeon)."]}